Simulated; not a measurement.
{"formula": "Cs4FeSbCl12", "space_group": "P4/mmm", "property": "band gap", "method": {"name": "HSE06, without phonons or spin–orbit coupling, but for the values that name the coupling", "program": "dft", "known_error": "In our tests on 44 magnetic insulators of 3d metals, HSE06 missed the measured gap, mostly an edge of absorption, by 0.7 eV on average, and was usually too wide."}, "notes": ["That is with the moments along c, and is only an estimate, since a magnet's band edges may be other states in the two methods.", "The remaining notes are on the crystal's structure and ground state.", "r²SCAN+U+rVV10 can choose the wrong magnetic order, or give one to a crystal that really has none."], "values": {"band_gap_eV": 1.77, "gap_type": null, "least_direct_gap_eV": null, "band_gap_with_spin_orbit_eV": 1.77, "sizes_of_the_largest_moments_within_atomic_spheres_μB": {"Fe": 4.13}}, "structure": {"cell": {"a": 7.241, "c": 10.153}, "sites": [["Cs", "4i", 0, 0.5, 0.2287], ["Fe", "1a", 0, 0, 0], ["Sb", "1d", 0.5, 0.5, 0.5], ["Cl", "2g", 0, 0, 0.2389], ["Cl", "2h", 0.5, 0.5, 0.2643], ["Cl", "4j", 0.235, 0.235, 0], ["Cl", "4k", 0.2659, 0.2659, 0.5]], "relaxed_in": "r²SCAN+U+rVV10 (U = 2.5 eV on Fe)", "starting_structure": "a calculated one from the Materials Project"}, "ground_state": {"method": "r²SCAN+U+rVV10", "program": "dft", "energy_above_hull_meV_per_atom": 0, "band_gap_eV": 0.97, "band_gap_with_spin_orbit_eV": 0.97, "magnetic_order": "antiferromagnetic"}, "notes_on_the_results": {"notes": ["Whether the gap is direct is left open, since the calculated cell, of 36 atoms, is nearly 8 copies of a smaller one, whose bands it folds together.", "Spin–orbit coupling doesn't change the gap in r²SCAN+U+rVV10 on this structure, and so is taken not to change HSE06's."]}, "run_times": {"this_property": ["HSE06 single point with band energies (36 atoms, 9 k-points, bands at 5 k-points, spin-polarised): 2.1 min on 32 vCPUs (Intel Xeon)."]}}